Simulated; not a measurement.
{"formula": "Y2Fe2Rh3B4", "space_group": "Fmmm", "property": "magnetic ground state among collinear orders", "method": {"name": "r²SCAN", "program": "dft", "known_error": "On metals of V to Ni other than oxides and halides in our tests, it told rightly whether a magnet has a net moment or is an antiferromagnet in 82 of 96, made strong magnets' net moments 14% too large on average, and gave moments to 13 of 22 that have no magnetic order. Its competing phases and elements may have used any of our builds. Put on one zero, their energies agreed within 0.13 meV per atom in nine of ten, but about one magnetic run in fifty ended in another state."}, "notes": ["The moments are spins alone, and a site's is that within a sphere whose radius is about 0.4 of its atom's shortest bond.", "r²SCAN puts the magnetic metals Cr, Fe and Co too low in energy beside many of their compounds, so one that has been made can seem unstable, most of all where that element is among its competing phases.", "Plain r²SCAN's moments in the antiferromagnetic metals that we tested were about right where the measured ones are large, but 1 to 2 μB too high where those are about 2 μB or less. Plain r²SCAN also gives moments, small or large, to many metals that have no magnetic order."], "caution": "Some of these results are doubtful; see the notes after them.", "structure": {"cell": {"a": 5.299, "b": 9.724, "c": 11.282}, "sites": [["Y", "8i", 0, 0, 0.3563], ["Fe", "8e", 0.25, 0.25, 0], ["Rh", "4a", 0, 0, 0], ["Rh", "8f", 0.25, 0.25, 0.25], ["B", "16m", 0, 0.1635, 0.1262]], "relaxed_in": "r²SCAN", "starting_structure": "a calculated one from the Open Quantum Materials Database"}, "values": {"magnetic_order": "antiferromagnetic", "kind_of_order_is_decided_in_this_method": true, "net_moment_μB_per_formula_unit": 0.0, "site_moments_μB": {"Fe": [2.17, -2.17], "B": [0.06, -0.06]}, "list_of_orders": [{"order": "the ground state's order (spins opposed in none of the Fe–Fe pairs at 2.64 Å, all at 4.89 Å and none at 5.62 Å)", "energy_meV_per_magnetic_atom": -7.9}, {"order": "parallel spins", "energy_meV_per_magnetic_atom": 0}, {"order": "spins opposed in none of the Fe–Fe pairs at 2.64 Å, all at 4.89 Å and half at 5.62 Å", "energy_meV_per_magnetic_atom": 5.0}, {"order": "spins opposed in none of the Fe–Fe pairs at 2.64 Å, all at 4.89 Å and all at 5.62 Å", "energy_meV_per_magnetic_atom": 27}, {"order": "spins opposed in all of the Fe–Fe pairs at 2.64 Å, none at 4.89 Å and none at 5.62 Å", "energy_meV_per_magnetic_atom": 37}]}, "ground_state": {"method": "r²SCAN", "program": "dft", "energy_above_hull_meV_per_atom": 74}, "notes_on_the_results": {"notes": ["By their coarse meshes of k-points, the list's energies can be several meV off.", "Spins are parallel out to 2.65 Å, and opposed in all of the Fe–Fe pairs at 4.86 Å and in none at 5.30 Å. The spins form alternating (010) layers, 4.9 Å apart.", "This is the lowest state found from 16 collinear starts. The list's distances and energies, per Fe, are from rougher runs with fewer k-points, on the structure relaxed from parallel spins. With the two compared states relaxed and with the full k-points, this state lies 9.2 meV per Fe below parallel spins. The list leaves out further states, from +28 up."]}}